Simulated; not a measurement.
{"formula": "Fe2(SeO3)3", "space_group": "P6_3/m", "property": "magnetic order and moments", "units": {"net spin moment": "μB per formula unit", "spin moment of Fe": "μB"}, "notes": ["An atom's calculated moment is the spin within a sphere whose radius is about 0.4 of its shortest bond. That isn't what is measured: in an ionic crystal it leaves out part of the ion's spin, a tenth in one test. So no difference from a measured moment is worked out.", "The measured volume is a single paper's, mostly at room temperature, and other papers' can differ from it by 1 or 2%.", "A ground state's magnetic order is among collinear orders.", "A ground state's net spin moment is of the spins alone.", "A ground state's spin moment of Fe is of the spin within an atomic sphere.", "A hybrid's magnetic order is among a few collinear orders from r²SCAN's search.", "The starting structure is a measured one from the Crystallography Open Database, with 28 atoms in the primitive cell.", "The ground states with a U are in r²SCAN+U (U = 2.5 eV on Fe) and PBE+U (U = 3.5 eV on Fe).", "Each ground state has the lowest of a few collinear magnetic orders, which needn't be the real crystal's.", "A method without structure_from relaxed the crystal itself. Its time sums all of its runs on this crystal, with any search of magnetic orders. A method with structure_from starts from that ground state, whose runs its time leaves out, and so does one with relaxed_again_from, which then relaxes the crystal by its own method. Runs on elements and free atoms, which many crystals share, are mostly left out too. Machines differ, so like runs' times can differ severalfold. K-points are counted before symmetry."], "caution": "Some of these results are doubtful; see the notes after them.", "calculated": {"the local density approximation": [{"method": "LDA", "program": "our DFT code", "notes": ["The ground state's runs didn't search the filling of the open d or f shell, so a state of lower energy, perhaps with a gap, may have been missed."], "values": {"magnetic order": "ferromagnetic", "net spin moment": 2.0, "spin moment of Fe": 0.84}, "volume_above_measured_percent": -12.6, "vCPU_hours": 16, "longest_run": "Our DFT code, LDA single point, with its SCF unconverged (56 atoms, 48 k-points, spin-polarised, light settings): 80 min on 4 vCPUs (Intel Xeon)"}], "GGAs": [{"method": "AM05", "program": "VASP 6.6.1", "qualified_as": {"net spin moment": "in its own antiferromagnetic order"}, "values": {"magnetic order": "antiferromagnetic", "net spin moment": 0.0, "spin moment of Fe": 3.6}, "volume_above_measured_percent": 5.6}, {"method": "BLYP", "program": "our DFT code", "qualified_as": {"net spin moment": "in its own antiferromagnetic order"}, "values": {"magnetic order": "antiferromagnetic", "net spin moment": 0.0, "spin moment of Fe": 3.65}, "volume_above_measured_percent": 16.0, "vCPU_hours": 2.0, "longest_run": "Our DFT code, BLYP single point (28 atoms, 36 k-points, spin-polarised, light settings): 59 s on 4 vCPUs (Intel Xeon)"}, {"method": "PBE", "program": "VASP 6.6.1", "qualified_as": {"net spin moment": "in its own antiferromagnetic order"}, "values": {"magnetic order": "antiferromagnetic", "net spin moment": 0.0, "spin moment of Fe": 3.65}, "volume_above_measured_percent": 9.7}, {"method": "PBE", "program": "our DFT code", "qualified_as": {"net spin moment": "in its own antiferromagnetic order"}, "values": {"magnetic order": "antiferromagnetic", "net spin moment": 0.0, "spin moment of Fe": 3.65}, "volume_above_measured_percent": 9.4, "vCPU_hours": 2.0, "longest_run": "Our DFT code, PBE single point (28 atoms, 36 k-points, spin-polarised, light settings): 66 s on 4 vCPUs (Intel Xeon)"}, {"method": "PBEsol", "program": "our DFT code", "qualified_as": {"net spin moment": "in its own antiferromagnetic order"}, "values": {"magnetic order": "antiferromagnetic", "net spin moment": 0.0, "spin moment of Fe": 3.6}, "volume_above_measured_percent": 1.1, "vCPU_hours": 1.8, "longest_run": "Our DFT code, PBEsol single point (56 atoms, 32 k-points, spin-polarised, light settings): 36 s on 16 vCPUs (AMD EPYC)"}, {"method": "PBEsol", "program": "VASP 6.6.1", "qualified_as": {"magnetic order": "undecided", "net spin moment": "in its own antiferromagnetic order"}, "values": {"magnetic order": "antiferromagnetic", "net spin moment": 0.0, "spin moment of Fe": 3.6}, "volume_above_measured_percent": 1.3}, {"method": "revPBE", "program": "our DFT code", "qualified_as": {"net spin moment": "in its own antiferromagnetic order"}, "values": {"magnetic order": "antiferromagnetic", "net spin moment": 0.0, "spin moment of Fe": 3.68}, "volume_above_measured_percent": 16.6, "vCPU_hours": 2.4, "longest_run": "Our DFT code, revPBE single point (28 atoms, 36 k-points, spin-polarised, light settings): 74 s on 4 vCPUs (Intel Xeon)"}, {"method": "RPBE", "program": "our DFT code", "qualified_as": {"net spin moment": "in its own antiferromagnetic order"}, "values": {"magnetic order": "antiferromagnetic", "net spin moment": 0.0, "spin moment of Fe": 3.69}, "volume_above_measured_percent": 18.1, "vCPU_hours": 2.0, "longest_run": "Our DFT code, RPBE single point (28 atoms, 36 k-points, spin-polarised, light settings): 63 s on 4 vCPUs (Intel Xeon)"}], "GGAs with dispersion forces": [{"method": "BEEF-vdW", "program": "VASP 6.6.1", "qualified_as": {"net spin moment": "in its own antiferromagnetic order"}, "values": {"magnetic order": "antiferromagnetic", "net spin moment": 0.0, "spin moment of Fe": 3.71}, "volume_above_measured_percent": 10.1}, {"method": "optB86b-vdW", "program": "VASP 6.6.1", "qualified_as": {"magnetic order": "undecided", "net spin moment": "in its own antiferromagnetic order"}, "values": {"magnetic order": "antiferromagnetic", "net spin moment": 0.0, "spin moment of Fe": 3.63}, "volume_above_measured_percent": 0.1}, {"method": "optB88-vdW", "program": "VASP 6.6.1", "qualified_as": {"net spin moment": "in its own antiferromagnetic order"}, "values": {"magnetic order": "antiferromagnetic", "net spin moment": 0.0, "spin moment of Fe": 3.63}, "volume_above_measured_percent": 1.2}, {"method": "PBE+D3", "program": "our DFT code", "qualified_as": {"net spin moment": "in its own antiferromagnetic order"}, "caution": "Some of these results are doubtful; see the notes after them.", "values": {"magnetic order": "antiferromagnetic", "net spin moment": 0.0, "spin moment of Fe": 3.64}, "volume_above_measured_percent": 2.1, "vCPU_hours": 1.9, "longest_run": "Our DFT code, PBE+D3 single point (28 atoms, 4×4×4 k-mesh, spin-polarised, light settings): 65 s on 4 vCPUs (Intel Xeon)"}, {"method": "rev-vdW-DF2", "program": "VASP 6.6.1", "qualified_as": {"magnetic order": "undecided", "net spin moment": "in its own antiferromagnetic order"}, "values": {"magnetic order": "antiferromagnetic", "net spin moment": 0.0, "spin moment of Fe": 3.62}, "volume_above_measured_percent": 0.8}, {"method": "revPBE+D3", "program": "our DFT code", "qualified_as": {"net spin moment": "in its own antiferromagnetic order"}, "caution": "Some of these results are doubtful; see the notes after them.", "values": {"magnetic order": "antiferromagnetic", "net spin moment": 0.0, "spin moment of Fe": 3.66}, "volume_above_measured_percent": 0.9, "vCPU_hours": 2.3, "longest_run": "Our DFT code, revPBE+D3 single point (28 atoms, 4×4×4 k-mesh, spin-polarised, light settings): 89 s on 4 vCPUs (Intel Xeon)"}, {"method": "rVV10", "program": "VASP 6.6.1", "qualified_as": {"magnetic order": "undecided", "net spin moment": "in its own antiferromagnetic order"}, "values": {"magnetic order": "antiferromagnetic", "net spin moment": 0.0, "spin moment of Fe": 3.62}, "volume_above_measured_percent": 2.4}, {"method": "vdW-DF-cx", "program": "VASP 6.6.1", "qualified_as": {"magnetic order": "undecided", "net spin moment": "in its own antiferromagnetic order"}, "values": {"magnetic order": "antiferromagnetic", "net spin moment": 0.0, "spin moment of Fe": 3.63}, "volume_above_measured_percent": -0.2}, {"method": "vdW-DF2", "program": "VASP 6.6.1", "qualified_as": {"net spin moment": "in its own antiferromagnetic order"}, "values": {"magnetic order": "antiferromagnetic", "net spin moment": 0.0, "spin moment of Fe": 3.64}, "volume_above_measured_percent": 9.6}, {"method": "vdW-DF3-opt2", "program": "VASP 6.6.1", "qualified_as": {"magnetic order": "undecided", "net spin moment": "in its own antiferromagnetic order"}, "values": {"magnetic order": "antiferromagnetic", "net spin moment": 0.0, "spin moment of Fe": 3.61}, "volume_above_measured_percent": -0.3}], "meta-GGAs": [{"method": "LAK", "program": "VASP 6.6.1", "qualified_as": {"net spin moment": "in its own antiferromagnetic order"}, "values": {"magnetic order": "antiferromagnetic", "net spin moment": 0.0, "spin moment of Fe": 3.92}, "volume_above_measured_percent": 2.9}, {"method": "revTPSS", "program": "VASP 6.6.1", "qualified_as": {"net spin moment": "in its own antiferromagnetic order"}, "values": {"magnetic order": "antiferromagnetic", "net spin moment": 0.0, "spin moment of Fe": 3.72}, "volume_above_measured_percent": 4.8}, {"method": "r²SCAN", "program": "our DFT code", "qualified_as": {"net spin moment": "in its own antiferromagnetic order"}, "values": {"magnetic order": "antiferromagnetic", "net spin moment": 0.0, "spin moment of Fe": 3.84}, "volume_above_measured_percent": 2.0, "vCPU_hours": 1.6, "longest_run": "Our DFT code, r²SCAN single point (28 atoms, 5×5×5 k-mesh, spin-polarised): 98 s on 4 vCPUs (Intel Xeon Platinum 8488C)"}, {"method": "r²SCAN", "program": "VASP 6.6.1", "qualified_as": {"net spin moment": "in its own antiferromagnetic order"}, "values": {"magnetic order": "antiferromagnetic", "net spin moment": 0.0, "spin moment of Fe": 3.84}, "volume_above_measured_percent": 1.8}, {"method": "r²SCAN+D3", "program": "our DFT code", "qualified_as": {"net spin moment": "in its own antiferromagnetic order"}, "caution": "Some of these results are doubtful; see the notes after them.", "values": {"magnetic order": "antiferromagnetic", "net spin moment": 0.0, "spin moment of Fe": 3.83}, "volume_above_measured_percent": -0.6, "vCPU_hours": 1.9, "longest_run": "Our DFT code, r²SCAN+D3 single point (28 atoms, 3×3×3 k-mesh, spin-polarised, light settings): 63 s on 4 vCPUs (Intel Xeon)"}, {"method": "r²SCAN+D4", "program": "our DFT code", "qualified_as": {"net spin moment": "in its own antiferromagnetic order"}, "values": {"magnetic order": "antiferromagnetic", "net spin moment": 0.0, "spin moment of Fe": 3.83}, "volume_above_measured_percent": -0.8, "vCPU_hours": 2.0, "longest_run": "Our DFT code, r²SCAN+D4 single point (28 atoms, 3×3×3 k-mesh, spin-polarised, light settings): 67 s on 4 vCPUs (Intel Xeon)"}, {"method": "r²SCAN+rVV10", "program": "our DFT code", "qualified_as": {"net spin moment": "in its own antiferromagnetic order"}, "values": {"magnetic order": "antiferromagnetic", "net spin moment": 0.0, "spin moment of Fe": 3.83}, "volume_above_measured_percent": -1.8, "vCPU_hours": 1.9, "longest_run": "Our DFT code, r²SCAN+rVV10 single point with band energies (28 atoms, 5×5×5 k-mesh, bands at 58 k-points, spin-polarised): 50 s on 16 vCPUs (Intel Xeon)"}], "functionals with a Hubbard U": [{"method": "PBE+U", "program": "our DFT code", "qualified_as": {"net spin moment": "in its own antiferromagnetic order"}, "values": {"magnetic order": "antiferromagnetic", "net spin moment": 0.0, "spin moment of Fe": 3.85}, "volume_above_measured_percent": 10.0, "vCPU_hours": 2.1, "longest_run": "Our DFT code, PBE+U single point (56 atoms, 32 k-points, spin-polarised, light settings): 62 s on 16 vCPUs (AMD EPYC)"}, {"method": "r²SCAN+U", "program": "our DFT code", "qualified_as": {"net spin moment": "in its own antiferromagnetic order"}, "values": {"magnetic order": "antiferromagnetic", "net spin moment": 0.0, "spin moment of Fe": 3.95}, "volume_above_measured_percent": 2.4, "vCPU_hours": 1.9, "longest_run": "Our DFT code, r²SCAN+U single point with band energies (28 atoms, 5×5×5 k-mesh, bands at 71 k-points, spin-polarised): 57 s on 16 vCPUs (AMD EPYC)"}], "hybrid functionals": [{"method": "B3LYP", "program": "our DFT code", "qualified_as": {"net spin moment": "in its own antiferromagnetic order"}, "values": {"magnetic order": "antiferromagnetic", "net spin moment": 0.0, "spin moment of Fe": 3.93}, "volume_above_measured_percent": 9.9, "vCPU_hours": 7.5, "longest_run": "Our DFT code, B3LYP single point with band energies (28 atoms, 3×3×3 k-mesh, bands at 3 k-points, spin-polarised): 2.9 min on 16 vCPUs (Intel Xeon)"}, {"method": "HSE06", "program": "our DFT code", "qualified_as": {"net spin moment": "in its own antiferromagnetic order"}, "values": {"magnetic order": "antiferromagnetic", "net spin moment": 0.0, "spin moment of Fe": 3.99}, "volume_above_measured_percent": 5.1, "vCPU_hours": 8.1, "longest_run": "Our DFT code, HSE06 single point with band energies (28 atoms, 3×3×3 k-mesh, bands at 4 k-points, spin-polarised): 2.8 min on 16 vCPUs (Intel Xeon)"}, {"method": "HSE06+D3", "program": "our DFT code", "qualified_as": {"net spin moment": "in its own antiferromagnetic order"}, "caution": "Some of these results are doubtful; see the notes after them.", "values": {"magnetic order": "antiferromagnetic", "net spin moment": 0.0, "spin moment of Fe": 3.98}, "volume_above_measured_percent": -1.2, "vCPU_hours": 7.2, "longest_run": "Our DFT code, HSE06 single point with band energies (28 atoms, 3×3×3 k-mesh, bands at 3 k-points, spin-polarised): 2.1 min on 16 vCPUs (Intel Xeon)"}, {"method": "HSEsol", "program": "our DFT code", "qualified_as": {"net spin moment": "in its own antiferromagnetic order"}, "values": {"magnetic order": "antiferromagnetic", "net spin moment": 0.0, "spin moment of Fe": 3.96}, "volume_above_measured_percent": -0.2, "vCPU_hours": 18, "longest_run": "Our DFT code, HSEsol relaxation (28 atoms, 3×3×3 k-mesh, spin-polarised, 7 steps): 10 min on 32 vCPUs (AMD EPYC)"}, {"method": "PBE0", "program": "our DFT code", "qualified_as": {"net spin moment": "in its own antiferromagnetic order"}, "values": {"magnetic order": "antiferromagnetic", "net spin moment": 0.0, "spin moment of Fe": 3.99}, "volume_above_measured_percent": 4.9, "vCPU_hours": 7.3, "longest_run": "Our DFT code, PBE0 relaxation (28 atoms, 3×3×3 k-mesh, spin-polarised, 6 steps): 2.5 min on 32 vCPUs (AMD EPYC)"}, {"method": "r²SCAN0", "program": "our DFT code", "qualified_as": {"net spin moment": "in its own antiferromagnetic order"}, "values": {"magnetic order": "antiferromagnetic", "net spin moment": 0.0, "spin moment of Fe": 4.06}, "volume_above_measured_percent": 0.6, "vCPU_hours": 8.1, "longest_run": "Our DFT code, r²SCAN0 single point with band energies (28 atoms, 3×3×3 k-mesh, bands at 3 k-points, spin-polarised): 3.1 min on 16 vCPUs (AMD EPYC)"}, {"method": "r²SCANh", "program": "our DFT code", "qualified_as": {"net spin moment": "in its own antiferromagnetic order"}, "values": {"magnetic order": "antiferromagnetic", "net spin moment": 0.0, "spin moment of Fe": 3.94}, "volume_above_measured_percent": 1.4, "vCPU_hours": 6.0, "longest_run": "Our DFT code, r²SCANh relaxation (28 atoms, 3×3×3 k-mesh, spin-polarised, 5 steps): 1.9 min on 32 vCPUs (AMD EPYC)"}]}, "without_a_value": [{"methods": ["r²SCAN in ABINIT"]}, {"methods": ["SCAN in VASP"], "why": "Our set-up doesn't run it."}, {"methods": ["r²SCAN-L in VASP"], "why": "Our set-up doesn't run it."}, {"methods": ["OFR2 in VASP"], "why": "Our set-up doesn't run it."}], "notes_on_the_results": {"notes_on_several_methods": [{"methods": ["PBE+D3", "revPBE+D3", "r²SCAN+D3", "HSE06+D3"], "note": "D3's coefficients change steeply with this crystal's size, which may have given it a false cell, energy, modulus or magnetic order."}]}}